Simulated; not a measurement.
{"material": "amorphous Si₁₂Te₈₂Se₆", "nominal_atomic_percent": {"Se": 6.0, "Si": 12.0, "Te": 82.0}, "how_its_cells_were_made": "A learned potential (a NEP) cooled 6 melts of about 100 atoms (starting temperature 1200 K) at 0.7 K/ps, under 0.3 GPa, and another, PET-MAD, annealed them. VASP, in r²SCAN+rVV10 without spin, then relaxed each glass's atoms and volume at 0 K. The melts were cooled under a load, which was chosen to bring six trial glasses near their measured densities. So fast a quench leaves more disorder than a real glass has, and the composition may really crystallise or unmix.", "cell": "Number 4 of 5. One cell's values scatter about the glass's.", "atoms_in_the_cell": {"Se": 6, "Si": 12, "Te": 82}, "structure": {"method": "A learned potential's quench, last relaxed in r²SCAN+rVV10 by our DFT code.", "cubic_cell_side_angstrom": 15.373, "positions_angstrom": {"Se": [[2.74, 4.24, 13.11], [12.42, 14.65, 3.03], [5.57, 3.7, 3.65], [5.89, 0.76, 1.8], [0.04, 0.74, 4.14], [12.43, 2.49, 5.29]], "Si": [[2.52, 2.37, 14.42], [13.24, 0.4, 4.84], [14.16, 1.09, 0.37], [13.47, 3.72, 3.62], [0.68, 5.21, 13.34], [6.07, 5.57, 2.42], [5.58, 15.16, 15.11], [4.93, 12.23, 13.24], [4.98, 2.85, 1.6], [13.09, 0.4, 8.59], [14.54, 15.11, 2.26], [9.8, 4.62, 3.54]], "Te": [[4.18, 13.13, 0.12], [3.89, 3.26, 7.46], [0.65, 13.16, 1.73], [1.82, 10.18, 14.66], [7.61, 11.8, 10.63], [6.31, 4.81, 11.22], [2.73, 11.39, 12.3], [5.31, 6.46, 5.76], [7.3, 8.15, 8.57], [10.94, 1.73, 8.58], [3.6, 7.11, 9.04], [12.48, 14.21, 6.67], [11.18, 1.31, 12.55], [5.89, 13.97, 11.65], [12.32, 15.13, 14.57], [3.39, 7.54, 11.79], [0.05, 11.93, 8.11], [7.34, 1.95, 9.56], [14.66, 8.09, 6.46], [3.16, 0.12, 6.0], [9.13, 2.66, 13.72], [0.19, 6.85, 11.51], [10.81, 13.46, 10.37], [14.21, 11.98, 15.3], [9.25, 11.27, 7.04], [2.01, 4.87, 8.68], [3.6, 8.09, 15.14], [11.53, 4.01, 10.06], [3.17, 13.64, 3.83], [6.32, 0.62, 5.49], [6.81, 10.5, 13.47], [0.52, 0.88, 13.85], [4.68, 1.47, 13.45], [7.68, 15.2, 7.69], [9.34, 7.05, 12.11], [4.53, 7.4, 3.29], [14.19, 3.52, 12.95], [7.79, 14.46, 14.14], [8.05, 7.38, 5.77], [4.2, 10.79, 9.43], [10.38, 8.71, 14.08], [8.78, 14.25, 1.55], [15.11, 11.81, 5.33], [1.9, 9.54, 8.34], [12.94, 6.02, 12.55], [2.45, 2.74, 1.52], [13.53, 10.0, 11.47], [10.77, 9.06, 6.22], [15.16, 1.76, 8.05], [12.19, 9.81, 3.78], [10.15, 9.91, 1.86], [12.04, 5.83, 3.62], [5.5, 12.12, 7.27], [11.02, 11.18, 12.12], [9.08, 1.33, 4.71], [13.51, 7.72, 14.98], [0.42, 4.42, 4.43], [10.65, 12.34, 0.74], [5.87, 9.47, 0.58], [8.81, 3.96, 5.76], [5.92, 4.62, 0.07], [11.21, 6.04, 8.26], [9.55, 2.48, 2.2], [9.21, 12.81, 4.8], [7.53, 5.37, 8.77], [0.26, 7.08, 3.93], [3.04, 13.74, 8.16], [5.65, 10.37, 5.07], [4.6, 1.72, 9.65], [13.39, 3.38, 1.07], [0.57, 6.35, 0.2], [2.45, 11.22, 4.87], [6.89, 12.15, 3.3], [13.48, 14.41, 10.64], [1.38, 0.34, 9.76], [9.44, 9.47, 10.04], [8.41, 6.6, 2.69], [10.12, 5.22, 14.21], [6.28, 7.43, 12.19], [13.95, 5.79, 7.72], [13.22, 10.17, 8.76], [14.35, 9.76, 1.62]]}}, "density": {"method": "The volume that VASP's r²SCAN+rVV10 gave after the learned potential's quench.", "known_error": "It was about 4% under the measured density in 32 chalcogenide glasses and films.", "g_per_cm3": 5.15}, "thermal_conductivity": {"method": "Calculated by the harmonic theory of Allen and Feldman, in r²SCAN+rVV10 without spin, by our plane-wave PAW DFT code. That relaxed the cell's atoms again at its volume, to 0.003 eV/Å, and found its force constants by perturbation theory, at 300 eV and Γ. They were interpolated to 4×4×4 wavevectors. The long-ranged forces of the Born charges are left out in this cell, and the levels there are smeared by 0.05 eV. A mode's diffusivity sums its couplings to the others by the heat flux, and we gave that sum's delta function a Gaussian's standard deviation of 0.27 meV, which is four spacings of the lower half of the modes. The modes have Bose–Einstein statistics, and the structure is frozen at every temperature. Anharmonicity, the long free paths of sound waves, any electrons' heat and a film's interfaces are left out.", "known_error": "It usually reads low, and it failed its check on changes. For about 35 chalcogenide glasses and films at room temperature, it gave a median of about 0.75 of the measured value, and 0.6 to 1.15 for eight in ten. Most bulk selenides read about 0.7, as did Ge₂Sb₂Te₅, the best-measured film, while one laboratory's films and two Te-rich glasses mostly read high. It followed the changes among bulk Ge–Ga–Se glasses, but among like tellurides it did worse than assuming none. Other temperatures are unchecked, and many such glasses soften or crystallise below 600 K.", "cautions": ["Some of these results are doubtful; see the notes after them."], "at_300_k_w_per_m_k": 0.116, "along_x_y_and_z_at_300_k_w_per_m_k": [0.12, 0.124, 0.103], "by_temperature_w_per_m_k": {"100 K": 0.11, "150 K": 0.113, "200 K": 0.115, "250 K": 0.115, "300 K": 0.116, "400 K": 0.116, "500 K": 0.117, "600 K": 0.117}, "notes_on_the_results": {"cautions": ["In this cell, some interpolated modes away from Γ are imaginary, and are left out.", "Its response to a field was very uneven, or off by over 10% by the program's estimate, so it was run again without the field."]}}, "notes_on_the_results": {"remarks": ["One melt gave no relaxation. The relaxation stalled."]}, "run_times": ["r²SCAN+rVV10 relaxation, perturbation theory with a field and Allen–Feldman sums in our DFT code (100 atoms): 3,522 s on 16 vCPUs (AMD EPYC).", "r²SCAN+rVV10 relaxation, perturbation theory and Allen–Feldman sums in our DFT code (100 atoms): 3,004 s on 16 vCPUs (AMD EPYC)."]}